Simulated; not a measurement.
{"subject": "Diffusion of V along the Σ3 (111)[1-10] symmetric tilt boundary of Cu (fcc)", "series": ["Solutes and the host's own atoms diffusing along the Σ3 (111)[1-10] symmetric tilt boundary of Cu (fcc), in which the moving element changes", "Diffusion of V along grain boundaries of Cu (fcc), in which the boundary changes", "Diffusion of V along the Σ3 (111)[1-10] symmetric tilt boundary of metals, in which the host changes"], "method": "Plane-wave PAW r²SCAN, at a cutoff of 450 eV, with no spin–orbit coupling, zero-point energy, tunnelling or entropy. The periodic cell has 144 sites and one defect, 8.8 Å from its images. Its size is fixed, as are the atoms at its second boundary, 12.4 Å away. The perfect crystal's cell has 108 sites, and meshes that are about as dense. A learned potential proposed the defect's forms and the hops between them, some of several atoms at once, within about 4.5 Å of the boundary. An optimiser of ours then relaxed on r²SCAN's forces the forms that might be lowest, and the forms and saddles of the lowest routes, aiming at 0.03 eV/Å, on 6 k-points and with a Gaussian smearing of 0.25 eV. Hops in which atoms pass from site to site in a ring round the cell were left out. Each relaxed hop was traced from end to end, in steps that move no atom by more than about 1 Å, so a short one may have no points but its ends and its top. No frequencies were calculated. Each energy is a single point on 35 k-points, with a search for lower electronic states, extrapolated from a smearing of 0.15 eV. There the program solves a few k-points and interpolates to the rest, and the search's trials take a coarser mesh. The other methods are such single points on r²SCAN's deciding structures, on 35 k-points, scaled to their own volume of Cu: PBEsol (360 eV, lengths × 0.9964) and RPBE (360 eV, lengths × 1.0269). Lengths, charges and moments are r²SCAN's. A route is a chain of hops that carries V on without end, at least partly along the named direction, and its migration barrier is its highest point over that defect's lowest form. A guest and its vacancy or extra atom travel together, within about half the cell's width, so routes on which they part are left out. Each activation energy counts from the lowest state in its own cell, so where the boundary binds the mover it can have a higher one than the crystal and still carry more. An activation energy adds the cost of forming that defect from the lowest state of V in the same cell, with the host's atoms taken from or given to the perfect crystal.", "known_errors": "In random cases without a gap, a second search, twice as hard and on another potential, changed the easiest direction's value by 0.03 eV on average (2% of the mean value), and by over 0.1 eV in 4 of 32, and the other direction's by 0.02 eV on average (1% of the mean value), and by over 0.1 eV in 3 of 32. In tests, mostly of metals' grain boundaries, a new search in a cell of about twice the area changed the easiest direction's value by 0.15 eV on average (8% of the mean value), and by over 0.1 eV in 7 of 12, and the other direction's by 0.13 eV on average (6% of the mean value), and by over 0.1 eV in 3 of 11. One ordered boundary or interface at 0 K isn't a real one, which is more disordered and has many routes.", "lab_check": "This sort missed its lab check, of activation energies in metals. Differences between guests in one metal were off by 0.41 eV, or 148% of their measured size. Differences between metals' self-diffusion were off by 0.50 eV, or 54% of their measured size. Most guests' measurements are of the triple product, which includes segregation, and were compared with the route's top over the guest in the perfect crystal. The median of three of our higher-energy boundaries stood for a polycrystal. Each was taken in its easiest direction, though a real polycrystal needs the harder ones too.", "clean_boundary": {"method": "r²SCAN", "crystal": "fcc", "sigma": 3, "disorientation_deg": 60.0, "energy_J_m2": 0.024, "excess_volume_A": -0.0, "work_of_separation_J_m2": 3.15, "roomiest_hole_radius_A": 1.79, "roomiest_hole_radius_in_the_bulk_A": 1.79, "repeat_in_coincidence_cells": 1, "found_by": "A search of 3,379 trials on interatomic potentials, ranked by the learned PET-MAD, varied the grains' slide, the boundary's number of atoms and its repeat, at the crystal's composition. r²SCAN relaxed the lowest candidates, and this is the lowest of those that ended soundly, or the simplest that ties with it."}, "in_the_perfect_crystal": [{"defect": "V on a site", "searched": {"PET-MAD": {"starts": 5, "forms": 1}, "r²SCAN": {"forms": 1}}, "forms": [{"form": "A", "V": {"neighbours_A": {"Cu": [2.56, 2.56, 2.56, 2.56, 2.56, 2.56, 2.56, 2.56, 2.56, 2.56, 2.56, 2.56]}, "next_atom_beyond_those_A": 3.57, "Voronoi_volume_A3": 11.9, "from_the_nearest_Cu_site_A": 0.0, "Bader_charge_e": 1.01, "moment_muB": 2.01}, "over_the_lowest_form_eV": {"r²SCAN": 0.0}}], "lowest_form_over_the_lowest_state_of_V_here_eV": {"r²SCAN": 0.0, "PBEsol": 0.0, "RPBE": 0.0}}, {"defect": "V in place of Cu, with one Cu vacancy", "searched": {"PET-MAD": {"starts": 20, "forms": 4, "paths": 25}, "r²SCAN": {"forms": 8, "paths": 3, "further_tops_looked_at": 4}}, "forms": [{"form": "A", "V": {"neighbours_A": {"Cu": [2.56, 2.56, 2.56, 2.56, 2.56, 2.56, 2.56, 2.57, 2.57, 2.57, 2.57, 2.57]}, "next_atom_beyond_those_A": 3.56, "Voronoi_volume_A3": 11.9, "from_the_nearest_Cu_site_A": 0.01, "Bader_charge_e": 1.01, "moment_muB": 2.01}, "emptiest_Cu_site_before_it_was_emptied": {"neighbours_A": {"Cu": [2.53, 2.53, 2.53, 2.53, 2.53, 2.53, 2.53, 2.53, 2.53, 2.53, 2.53, 2.53]}, "next_atom_beyond_those_A": 3.58, "Voronoi_volume_A3": 11.4}, "nearest_atom_to_that_site_now_A": 2.49, "V_to_that_A": 6.69, "over_the_lowest_form_eV": {"r²SCAN": 0.0}}, {"form": "B", "V": {"neighbours_A": {"Cu": [2.55, 2.56, 2.56, 2.56, 2.56, 2.56, 2.57, 2.57, 2.57, 2.57, 2.58, 2.59]}, "next_atom_beyond_those_A": 3.55, "Voronoi_volume_A3": 11.9, "from_the_nearest_Cu_site_A": 0.02, "Bader_charge_e": 1.01, "moment_muB": 2.02}, "emptiest_Cu_site_before_it_was_emptied": {"neighbours_A": {"Cu": [2.53, 2.53, 2.53, 2.53, 2.53, 2.53, 2.53, 2.53, 2.53, 2.53, 2.53, 2.53]}, "next_atom_beyond_those_A": 3.58, "Voronoi_volume_A3": 11.4}, "nearest_atom_to_that_site_now_A": 2.45, "V_to_that_A": 5.04, "over_the_lowest_form_eV": {"r²SCAN": 0.03}}, {"form": "C", "V": {"neighbours_A": {"Cu": [2.52, 2.52, 2.52, 2.52, 2.56, 2.56, 2.61, 2.61, 2.61, 2.61, 2.64]}, "next_atom_beyond_those_A": 3.42, "Voronoi_volume_A3": 13.1, "from_the_nearest_Cu_site_A": 0.14, "Bader_charge_e": 1.01, "moment_muB": 2.14}, "emptiest_Cu_site_before_it_was_emptied": {"neighbours_A": {"Cu": [2.53, 2.53, 2.53, 2.53, 2.53, 2.53, 2.53, 2.53, 2.53, 2.53, 2.53, 2.53]}, "next_atom_beyond_those_A": 3.58, "Voronoi_volume_A3": 11.4}, "nearest_atom_to_that_site_now_A": 2.39, "V_to_that_A": 2.39, "over_the_lowest_form_eV": {"r²SCAN": 0.03}}, {"form": "D", "V": {"neighbours_A": {"Cu": [2.55, 2.55, 2.55, 2.55, 2.56, 2.56, 2.56, 2.56, 2.56, 2.56, 2.56, 2.56]}, "next_atom_beyond_those_A": 3.56, "Voronoi_volume_A3": 11.8, "from_the_nearest_Cu_site_A": 0.0, "Bader_charge_e": 1.01, "moment_muB": 2.01}, "emptiest_Cu_site_before_it_was_emptied": {"neighbours_A": {"Cu": [2.53, 2.53, 2.53, 2.53, 2.53, 2.53, 2.53, 2.53, 2.53, 2.53, 2.53, 2.53]}, "next_atom_beyond_those_A": 3.58, "Voronoi_volume_A3": 11.4}, "nearest_atom_to_that_site_now_A": 2.49, "V_to_that_A": 3.58, "over_the_lowest_form_eV": {"r²SCAN": 0.05}}], "lowest_form_over_the_lowest_state_of_V_here_eV": {"r²SCAN": 1.14, "PBEsol": 1.24, "RPBE": 0.99}, "main_hops": [{"hop": 1, "between_forms": ["C", "C"], "atoms_that_move_A": [["V", 2.26]], "V_at_the_top": {"neighbours_A": {"Cu": [2.4, 2.4, 2.4, 2.4, 2.75, 2.75, 2.75, 2.75]}, "next_atom_beyond_those_A": 3.28, "Voronoi_volume_A3": 14.9, "Bader_charge_e": 1.05, "moment_muB": 2.29}, "top_over_its_two_ends_eV": {"r²SCAN": [0.59, 0.59]}, "top_over_the_lowest_form_eV": {"r²SCAN": 0.62}}, {"hop": 2, "between_forms": ["D", "C"], "atoms_that_move_A": [["Cu", 2.43]], "Cu_at_the_top": {"neighbours_A": {"Cu": [2.33, 2.33, 2.35, 2.35, 2.68, 2.73, 2.75], "V": [2.71]}, "next_atom_beyond_those_A": 3.27, "Voronoi_volume_A3": 14.4, "Bader_charge_e": 0.01, "moment_muB": 0.03}, "top_over_its_two_ends_eV": {"r²SCAN": [0.71, 0.73]}, "top_over_the_lowest_form_eV": {"r²SCAN": 0.76}}], "lowest_route_in_any_direction": {"hops_in_a_repeat": 5, "repeat_A": 2.53, "highest_hop": 2, "migration_barrier_eV": {"r²SCAN": 0.76, "PBEsol": 0.79, "RPBE": 0.67}}}, {"defect": "V as an interstitial, or on a site beside an interstitial Cu atom", "not_calculated": "The learned potential put this defect's forms, and any routes that it found, over 1 eV above another's."}], "at_the_boundary": [{"defect": "V on a site", "searched": {"PET-MAD": {"starts": 15, "forms": 3}, "r²SCAN": {"forms": 3}}, "forms": [{"form": "A", "V": {"height_A": 4.12, "neighbours_A": {"Cu": [2.56, 2.56, 2.56, 2.56, 2.56, 2.56, 2.56, 2.56, 2.56, 2.56, 2.56, 2.56]}, "next_atom_beyond_those_A": 3.56, "Voronoi_volume_A3": 11.9, "from_the_nearest_Cu_site_A": 0.01, "Bader_charge_e": 1.02, "moment_muB": 2.01}, "over_the_lowest_form_eV": {"r²SCAN": 0.0}}, {"form": "B", "V": {"height_A": 0.0, "neighbours_A": {"Cu": [2.56, 2.56, 2.56, 2.56, 2.56, 2.56, 2.56, 2.57, 2.57, 2.57, 2.57, 2.57]}, "next_atom_beyond_those_A": 3.56, "Voronoi_volume_A3": 11.9, "from_the_nearest_Cu_site_A": 0.02, "Bader_charge_e": 1.01, "moment_muB": 2.08}, "over_the_lowest_form_eV": {"r²SCAN": 0.04}}], "lowest_form_over_the_lowest_state_of_V_here_eV": {"r²SCAN": 0.0, "PBEsol": 0.0, "RPBE": 0.0}}, {"defect": "V in place of Cu, with one Cu vacancy", "searched": {"PET-MAD": {"starts": 59, "forms": 27, "paths": 125}, "r²SCAN": {"forms": 30, "paths": 6, "further_tops_looked_at": 27}}, "forms": [{"form": "A", "V": {"height_A": 4.13, "neighbours_A": {"Cu": [2.56, 2.56, 2.56, 2.56, 2.56, 2.56, 2.56, 2.56, 2.57, 2.57, 2.57, 2.57]}, "next_atom_beyond_those_A": 3.56, "Voronoi_volume_A3": 11.9, "from_the_nearest_Cu_site_A": 0.01, "Bader_charge_e": 1.02, "moment_muB": 1.99}, "emptiest_Cu_site_before_it_was_emptied": {"height_A": 4.13, "neighbours_A": {"Cu": [2.53, 2.53, 2.53, 2.53, 2.53, 2.53, 2.53, 2.53, 2.53, 2.53, 2.53, 2.53]}, "next_atom_beyond_those_A": 3.57, "Voronoi_volume_A3": 11.4}, "nearest_atom_to_that_site_now_A": 2.48, "V_to_that_A": 4.37, "over_the_lowest_form_eV": {"r²SCAN": 0.0}}, {"form": "B", "V": {"height_A": 0.0, "neighbours_A": {"Cu": [2.55, 2.56, 2.56, 2.56, 2.56, 2.57, 2.57, 2.57, 2.57, 2.57, 2.57, 2.57]}, "next_atom_beyond_those_A": 3.55, "Voronoi_volume_A3": 11.9, "from_the_nearest_Cu_site_A": 0.01, "Bader_charge_e": 1.01, "moment_muB": 2.06}, "emptiest_Cu_site_before_it_was_emptied": {"height_A": 0.0, "neighbours_A": {"Cu": [2.53, 2.53, 2.53, 2.53, 2.53, 2.53, 2.53, 2.53, 2.53, 2.53, 2.53, 2.53]}, "next_atom_beyond_those_A": 3.58, "Voronoi_volume_A3": 11.4}, "nearest_atom_to_that_site_now_A": 2.47, "V_to_that_A": 4.38, "over_the_lowest_form_eV": {"r²SCAN": 0.03}}, {"form": "C", "V": {"height_A": 2.06, "neighbours_A": {"Cu": [2.52, 2.52, 2.52, 2.52, 2.55, 2.55, 2.61, 2.61, 2.61, 2.62, 2.64]}, "next_atom_beyond_those_A": 3.42, "Voronoi_volume_A3": 13.1, "from_the_nearest_Cu_site_A": 0.12, "Bader_charge_e": 1.02, "moment_muB": 2.14}, "emptiest_Cu_site_before_it_was_emptied": {"height_A": 2.07, "neighbours_A": {"Cu": [2.53, 2.53, 2.53, 2.53, 2.53, 2.53, 2.53, 2.53, 2.53, 2.53, 2.53, 2.53]}, "next_atom_beyond_those_A": 3.57, "Voronoi_volume_A3": 11.4}, "nearest_atom_to_that_site_now_A": 2.41, "V_to_that_A": 2.41, "over_the_lowest_form_eV": {"r²SCAN": 0.03}}, {"form": "D", "V": {"height_A": 2.07, "neighbours_A": {"Cu": [2.55, 2.55, 2.55, 2.56, 2.56, 2.56, 2.56, 2.56, 2.56, 2.56, 2.56, 2.56]}, "next_atom_beyond_those_A": 3.56, "Voronoi_volume_A3": 11.8, "from_the_nearest_Cu_site_A": 0.02, "Bader_charge_e": 1.01, "moment_muB": 2.01}, "emptiest_Cu_site_before_it_was_emptied": {"height_A": 4.13, "neighbours_A": {"Cu": [2.53, 2.53, 2.53, 2.53, 2.53, 2.53, 2.53, 2.53, 2.53, 2.53, 2.53, 2.53]}, "next_atom_beyond_those_A": 3.57, "Voronoi_volume_A3": 11.4}, "nearest_atom_to_that_site_now_A": 2.48, "V_to_that_A": 3.59, "over_the_lowest_form_eV": {"r²SCAN": 0.07}}, {"form": "E", "V": {"height_A": 0.0, "neighbours_A": {"Cu": [2.55, 2.55, 2.56, 2.56, 2.56, 2.56, 2.56, 2.56, 2.56, 2.57, 2.57, 2.57]}, "next_atom_beyond_those_A": 3.55, "Voronoi_volume_A3": 11.9, "from_the_nearest_Cu_site_A": 0.02, "Bader_charge_e": 1.0, "moment_muB": 2.06}, "emptiest_Cu_site_before_it_was_emptied": {"height_A": 2.07, "neighbours_A": {"Cu": [2.53, 2.53, 2.53, 2.53, 2.53, 2.53, 2.53, 2.53, 2.53, 2.53, 2.53, 2.53]}, "next_atom_beyond_those_A": 3.57, "Voronoi_volume_A3": 11.4}, "nearest_atom_to_that_site_now_A": 2.48, "V_to_that_A": 3.58, "over_the_lowest_form_eV": {"r²SCAN": 0.09}}], "lowest_form_over_the_lowest_state_of_V_here_eV": {"r²SCAN": 1.14, "PBEsol": 1.23, "RPBE": 0.98}, "main_hops": [{"hop": 1, "between_forms": ["C", "C"], "atoms_that_move_A": [["V", 2.29]], "V_at_the_top": {"height_A": 2.06, "neighbours_A": {"Cu": [2.38, 2.39, 2.4, 2.41, 2.74, 2.75, 2.75, 2.75]}, "next_atom_beyond_those_A": 3.29, "Voronoi_volume_A3": 14.8, "Bader_charge_e": 1.05, "moment_muB": 2.25}, "top_over_its_two_ends_eV": {"r²SCAN": [0.61, 0.61]}, "top_over_the_lowest_form_eV": {"r²SCAN": 0.64}}, {"hop": 2, "between_forms": ["one that isn't listed", "C"], "atoms_that_move_A": [["Cu", 2.42]], "Cu_at_the_top": {"height_A": 1.08, "neighbours_A": {"Cu": [2.34, 2.34, 2.35, 2.36, 2.68, 2.75, 2.78], "V": [2.71]}, "next_atom_beyond_those_A": 3.2, "Voronoi_volume_A3": 14.5, "Bader_charge_e": 0.01, "moment_muB": 0.03}, "top_over_the_lowest_form_eV": {"r²SCAN": 0.74}}, {"hop": 3, "between_forms": ["C", "D"], "atoms_that_move_A": [["Cu", 2.41]], "Cu_at_the_top": {"height_A": 3.05, "neighbours_A": {"Cu": [2.34, 2.34, 2.35, 2.36, 2.67, 2.74, 2.76], "V": [2.7]}, "next_atom_beyond_those_A": 3.23, "Voronoi_volume_A3": 14.4, "Bader_charge_e": 0.01, "moment_muB": 0.03}, "top_over_its_two_ends_eV": {"r²SCAN": [0.72, 0.68]}, "top_over_the_lowest_form_eV": {"r²SCAN": 0.75}}], "lowest_route_along_[1-10]": {"hops_in_a_repeat": 6, "repeat_A": {"[1-10]": 1.26, "[11-2]": 2.19}, "highest_hop": 3, "migration_barrier_eV": {"r²SCAN": 0.75, "PBEsol": 0.79, "RPBE": 0.65}}, "lowest_route_along_[11-2]": {"hops_in_a_repeat": 6, "repeat_A": {"[1-10]": 1.26, "[11-2]": 2.19}, "highest_hop": 3, "migration_barrier_eV": {"r²SCAN": 0.75, "PBEsol": 0.79, "RPBE": 0.65}}}, {"defect": "V as an interstitial, or on a site beside an interstitial Cu atom", "not_calculated": "The learned potential put this defect's forms, and any routes that it found, over 1 eV above another's."}], "result": {"in the perfect crystal": {"carried_in_r²SCAN_by": "V in place of Cu, with one Cu vacancy", "activation_energy_eV": {"r²SCAN": 1.91, "PBEsol": 2.03, "RPBE": 1.66}}, "along [1-10]": {"carried_in_r²SCAN_by": "V in place of Cu, with one Cu vacancy", "activation_energy_eV": {"r²SCAN": 1.89, "PBEsol": 2.01, "RPBE": 1.63}}, "along [11-2]": {"carried_in_r²SCAN_by": "V in place of Cu, with one Cu vacancy", "activation_energy_eV": {"r²SCAN": 1.89, "PBEsol": 2.01, "RPBE": 1.63}}, "segregation_energy_eV_negative_if_bound": {"r²SCAN": 0.02, "PBEsol": 0.0, "RPBE": 0.01}, "easiest_top_over_the_lowest_state_in_the_perfect_crystal_eV": {"r²SCAN": 1.91, "PBEsol": 2.02, "RPBE": 1.64}, "easiest_direction_less_the_perfect_crystal_eV": {"r²SCAN": -0.02, "PBEsol": -0.02, "RPBE": -0.03}, "agreement": "In r²SCAN, PBEsol and RPBE the difference is within 0.05 eV of zero.", "with_the_segregation_energy_counted": {"about": "That difference plus the segregation energy is the change in the activation energy of the flux of V, while it's dilute and in equilibrium with the perfect crystal. A strongly bound one soon fills its sites, and then gains less.", "easiest_direction_less_the_perfect_crystal_eV": {"r²SCAN": 0.0, "PBEsol": -0.02, "RPBE": -0.02}, "agreement": "In r²SCAN, PBEsol and RPBE the difference is within 0.05 eV of zero."}, "log10_rates": {"about": "The common logarithm of (kT/h) exp(−E/kT), per second, with that activation energy as E. The prefactor is assumed, and entropies and correlation are left out, so it may be off by a few powers of ten.", "at_100_C": {"easiest direction": {"r²SCAN": -12.6, "PBEsol": -14.3, "RPBE": -9.1, "spread": 5.2}, "perfect crystal": {"r²SCAN": -12.9, "PBEsol": -14.5, "RPBE": -9.5, "spread": 5.0}}, "at_400_C": {"easiest direction": {"r²SCAN": -1.0, "PBEsol": -1.9, "RPBE": 0.9, "spread": 2.8}, "perfect crystal": {"r²SCAN": -1.2, "PBEsol": -2.1, "RPBE": 0.7, "spread": 2.8}}}}, "structures": {"of": "V in place of Cu, with one Cu vacancy, at the boundary, relaxed in r²SCAN", "cell_A": [[7.5851, -4.3793, 0.0], [7.5851, 4.3793, 0.0], [0.0, 0.0, 24.7719]], "boundary_at_z_A": 12.39, "symbols": "Cu Cu Cu Cu Cu Cu Cu Cu Cu Cu Cu Cu Cu Cu Cu Cu Cu Cu Cu Cu Cu Cu Cu Cu Cu Cu Cu Cu Cu Cu Cu Cu Cu Cu Cu Cu Cu Cu Cu Cu Cu Cu Cu Cu Cu Cu Cu Cu Cu Cu Cu Cu Cu Cu Cu Cu Cu Cu Cu Cu Cu Cu Cu Cu Cu Cu Cu Cu Cu Cu Cu Cu Cu Cu Cu Cu Cu Cu Cu Cu Cu Cu Cu Cu Cu Cu Cu Cu Cu Cu Cu Cu Cu Cu Cu Cu Cu Cu Cu Cu Cu Cu Cu Cu Cu Cu Cu Cu Cu Cu Cu Cu Cu Cu Cu Cu Cu Cu Cu Cu Cu Cu Cu Cu Cu Cu Cu Cu Cu Cu Cu Cu Cu Cu Cu Cu Cu Cu Cu Cu Cu Cu V", "lowest_form_A": [[1.26, 0.0, 0.0], [3.79, -0.0, 0.0], [5.06, 2.19, 0.0], [5.06, -2.19, 0.0], [6.32, -0.0, 0.0], [7.58, 2.19, 0.0], [7.58, -2.19, 0.0], [8.85, 0.0, 0.0], [10.11, 2.19, 0.0], [10.11, -2.19, 0.0], [11.38, -0.0, 0.0], [13.91, -0.0, 0.0], [1.26, 1.46, 2.06], [2.52, 0.73, 4.12], [1.25, -0.02, 6.17], [2.54, 0.73, 10.34], [1.25, 0.01, 12.39], [2.52, 0.74, 14.45], [1.26, 1.46, 16.51], [1.26, 0.0, 18.58], [2.52, 0.73, 20.64], [1.26, 1.46, 22.7], [3.79, 1.46, 2.07], [5.05, 0.74, 4.13], [3.78, 0.02, 6.2], [3.82, 1.49, 8.26], [5.05, 0.74, 10.31], [3.79, 0.0, 12.4], [5.05, 0.74, 14.45], [3.79, 1.47, 16.51], [3.79, 0.0, 18.58], [5.05, 0.73, 20.64], [3.79, 1.46, 22.7], [5.06, 3.65, 2.07], [6.32, 2.92, 4.14], [5.06, 2.22, 6.22], [6.28, 2.93, 10.3], [5.04, 2.2, 12.37], [6.31, 2.92, 14.45], [5.05, 3.66, 16.51], [5.05, 2.19, 18.58], [6.32, 2.92, 20.64], [5.05, 3.65, 22.7], [5.05, -0.72, 2.06], [6.3, -1.45, 4.12], [5.04, -2.18, 6.2], [5.05, -0.72, 8.26], [6.32, -1.47, 10.31], [5.04, -2.18, 12.38], [6.31, -1.45, 14.45], [5.05, -0.72, 16.51], [5.05, -2.18, 18.58], [6.32, -1.46, 20.64], [5.05, -0.73, 22.7], [6.32, 1.46, 2.07], [7.58, 0.73, 4.13], [6.3, 0.02, 6.19], [6.3, 1.48, 8.26], [7.57, 0.75, 10.32], [6.31, 0.0, 12.38], [7.57, 0.74, 14.46], [6.31, 1.47, 16.52], [6.31, 0.0, 18.58], [7.58, 0.73, 20.64], [6.32, 1.46, 22.71], [7.58, 3.65, 2.07], [8.85, 2.91, 4.12], [7.58, 2.19, 6.2], [7.53, 3.63, 8.26], [8.83, 2.94, 10.31], [7.57, 2.2, 12.38], [8.84, 2.93, 14.45], [7.58, 3.65, 16.51], [7.58, 2.19, 18.58], [8.84, 2.92, 20.64], [7.58, 3.65, 22.7], [7.58, -0.73, 2.07], [8.84, -1.46, 4.12], [7.55, -2.18, 6.17], [7.56, -0.7, 8.26], [8.85, -1.43, 10.34], [7.57, -2.18, 12.39], [8.84, -1.45, 14.45], [7.58, -0.72, 16.52], [7.58, -2.19, 18.58], [8.84, -1.46, 20.64], [7.58, -0.73, 22.7], [8.85, 1.46, 2.06], [10.11, 0.73, 4.14], [8.85, -0.01, 6.2], [8.84, 1.46, 8.26], [10.1, 0.75, 10.31], [8.83, 0.02, 12.4], [10.11, 0.74, 14.45], [8.84, 1.46, 16.51], [8.84, 0.0, 18.58], [10.11, 0.73, 20.64], [8.85, 1.46, 22.7], [10.11, 3.65, 2.06], [11.37, 2.93, 4.13], [10.11, 2.18, 6.19], [10.12, 3.63, 8.26], [11.38, 2.92, 10.32], [10.09, 2.2, 12.38], [11.37, 2.92, 14.46], [10.11, 3.65, 16.52], [10.11, 2.19, 18.58], [11.37, 2.92, 20.64], [10.11, 3.65, 22.7], [10.11, -0.73, 2.07], [11.38, -1.45, 4.13], [10.13, -2.17, 6.18], [10.15, -0.7, 8.26], [11.37, -1.45, 10.29], [10.1, -2.18, 12.39], [11.37, -1.45, 14.45], [10.11, -0.72, 16.51], [10.11, -2.19, 18.58], [11.37, -1.46, 20.64], [10.11, -0.73, 22.7], [11.38, 1.46, 2.07], [12.64, 0.74, 4.14], [11.39, 0.0, 6.22], [11.38, 1.45, 8.26], [12.62, 0.71, 10.3], [11.36, 0.01, 12.37], [12.63, 0.74, 14.45], [11.37, 1.46, 16.52], [11.37, 0.0, 18.58], [12.64, 0.73, 20.64], [11.37, 1.46, 22.7], [13.9, 1.46, 2.07], [15.16, 0.73, 4.12], [13.9, 0.0, 6.22], [13.86, 1.44, 8.26], [15.14, 0.72, 10.34], [13.88, 0.0, 12.39], [15.16, 0.74, 14.45], [13.9, 1.46, 16.52], [13.9, 0.0, 18.58], [15.16, 0.73, 20.64], [13.9, 1.46, 22.7], [1.25, 1.47, 8.26]], "top_of_the_easiest_route_A": [[1.26, 0.0, 0.0], [3.79, 0.0, 0.0], [5.06, 2.19, 0.0], [5.06, -2.19, 0.0], [6.32, 0.0, 0.0], [7.58, 2.19, 0.0], [7.58, -2.19, 0.0], [8.85, 0.0, 0.0], [10.11, 2.19, 0.0], [10.11, -2.19, 0.0], [11.38, 0.0, 0.0], [13.91, 0.0, 0.0], [1.26, 1.47, 2.06], [2.53, 0.76, 4.12], [1.29, 0.04, 6.19], [1.24, 1.5, 8.24], [1.25, -0.06, 12.41], [2.52, 0.68, 14.46], [1.25, 1.42, 16.52], [1.25, -0.03, 18.58], [2.52, 0.71, 20.64], [1.26, 1.45, 22.7], [3.79, 1.48, 2.06], [5.06, 0.76, 4.13], [3.81, 0.04, 6.2], [3.76, 1.59, 8.15], [3.79, -0.08, 12.43], [5.05, 0.68, 14.45], [3.78, 1.42, 16.52], [3.78, -0.03, 18.58], [5.05, 0.71, 20.64], [3.79, 1.45, 22.7], [5.06, 3.67, 2.06], [6.32, 2.96, 4.11], [5.06, 2.25, 6.14], [5.06, 3.71, 8.24], [6.28, 2.86, 10.29], [5.02, 2.11, 12.32], [6.3, 2.86, 14.44], [5.05, 3.61, 16.52], [5.05, 2.16, 18.58], [6.31, 2.9, 20.64], [5.05, 3.64, 22.7], [5.05, -0.72, 2.07], [6.31, -1.43, 4.14], [5.05, -2.14, 6.24], [5.06, 0.03, 9.34], [6.35, -1.6, 10.4], [5.05, -2.26, 12.42], [6.31, -1.5, 14.46], [5.05, -0.77, 16.52], [5.05, -2.22, 18.58], [6.31, -1.48, 20.64], [5.05, -0.74, 22.71], [6.32, 1.48, 2.06], [7.58, 0.76, 4.12], [6.3, 0.04, 6.21], [6.36, 1.59, 8.16], [7.47, 0.69, 10.29], [6.28, -0.06, 12.36], [7.57, 0.68, 14.44], [6.31, 1.42, 16.51], [6.31, -0.03, 18.58], [7.58, 0.71, 20.64], [6.32, 1.45, 22.71], [7.59, 3.67, 2.06], [8.86, 2.95, 4.12], [7.6, 2.25, 6.15], [7.64, 3.7, 8.25], [8.82, 2.86, 10.32], [7.54, 2.13, 12.37], [8.83, 2.86, 14.47], [7.57, 3.61, 16.52], [7.58, 2.16, 18.58], [8.84, 2.9, 20.65], [7.58, 3.64, 22.71], [7.58, -0.72, 2.07], [8.84, -1.43, 4.12], [7.56, -2.14, 6.2], [7.48, -0.69, 8.27], [8.82, -1.48, 10.32], [7.59, -2.26, 12.42], [8.84, -1.5, 14.48], [7.57, -0.77, 16.52], [7.58, -2.22, 18.58], [8.84, -1.48, 20.65], [7.58, -0.74, 22.71], [8.85, 1.47, 2.06], [10.1, 0.75, 4.13], [8.82, 0.04, 6.2], [8.84, 1.49, 8.25], [10.05, 0.68, 10.33], [8.8, -0.05, 12.38], [10.1, 0.67, 14.46], [8.84, 1.41, 16.52], [8.84, -0.03, 18.58], [10.11, 0.71, 20.65], [8.85, 1.45, 22.7], [10.12, 3.66, 2.07], [11.38, 2.95, 4.15], [10.12, 2.22, 6.19], [10.22, 3.66, 8.25], [11.34, 2.77, 10.4], [10.07, 2.13, 12.42], [11.36, 2.86, 14.48], [10.1, 3.61, 16.52], [10.1, 2.16, 18.58], [11.37, 2.9, 20.65], [10.11, 3.64, 22.71], [10.11, -0.72, 2.06], [11.37, -1.42, 4.11], [10.09, -2.13, 6.15], [10.06, -0.69, 8.24], [11.38, -1.45, 10.28], [10.1, -2.22, 12.4], [11.37, -1.51, 14.46], [10.11, -0.77, 16.53], [10.11, -2.22, 18.58], [11.37, -1.48, 20.64], [10.11, -0.74, 22.71], [11.38, 1.48, 2.08], [12.64, 0.76, 4.14], [11.37, 0.05, 6.2], [11.38, 1.48, 8.28], [12.64, 0.68, 10.33], [11.35, -0.05, 12.38], [12.63, 0.68, 14.46], [11.37, 1.41, 16.53], [11.37, -0.03, 18.59], [12.64, 0.71, 20.65], [11.37, 1.45, 22.71], [13.91, 1.48, 2.08], [15.18, 0.76, 4.14], [13.92, 0.05, 6.2], [13.88, 1.5, 8.28], [15.18, 0.67, 10.33], [13.88, -0.07, 12.38], [15.15, 0.68, 14.47], [13.89, 1.42, 16.52], [13.9, -0.03, 18.58], [15.16, 0.71, 20.64], [13.9, 1.45, 22.71], [2.63, 0.7, 10.32]]}, "run_times": ["search for forms and paths on the learned potential PET-MAD, 24 runs (107 to 144 atoms): 1 to 2,191 s each on 8 vCPUs (AMD EPYC, AMD EPYC 9755, Intel Xeon).", "search for forms and paths on the learned potential PET-MAD, 2 runs (143 to 145 atoms): 302 to 10,582 s each on 16 vCPUs (AMD EPYC 9755).", "force constants on the learned potential PET-MAD, from which DFT's optimiser starts, 19 runs (143 to 144 atoms): 76 to 233 s each on 8 vCPUs (AMD EPYC 9755).", "r²SCAN relaxations of forms, paths and saddles in the DFT code, 22 runs (143 to 144 atoms): 17 to 115 s each on one H100.", "r²SCAN single point, with a search for lower electronic states, in the DFT code, 17 runs (107 to 144 atoms): 31 to 62 s each on one H100.", "PBEsol stresses of the perfect crystal, for its lattice, in the DFT code (1 atoms): 4 s on 16 vCPUs (AMD EPYC).", "PBEsol single point, with a search for lower electronic states, in the DFT code, 10 runs (107 to 144 atoms): 20 to 44 s each on one H100.", "RPBE stresses of the perfect crystal, for its lattice, in the DFT code (1 atoms): 5 s on 16 vCPUs (AMD EPYC).", "RPBE single point, with a search for lower electronic states, in the DFT code, 10 runs (107 to 144 atoms): 22 to 34 s each on one H100.", "r²SCAN single point, with a search for lower electronic states, in the DFT code, 2 runs (108 to 144 atoms): 371 to 880 s each on 16 vCPUs (AMD EPYC).", "PBEsol single point, with a search for lower electronic states, in the DFT code (144 atoms): 567 s on 16 vCPUs (AMD EPYC).", "RPBE single point, with a search for lower electronic states, in the DFT code (144 atoms): 441 s on 16 vCPUs (AMD EPYC).", "r²SCAN relaxations of forms, paths and saddles in the DFT code, 17 runs (107 to 108 atoms): 295 to 1,580 s each on 8 vCPUs (AMD EPYC 9755).", "PBEsol single point, with a search for lower electronic states, in the DFT code (108 atoms): 311 s on 8 vCPUs (AMD EPYC).", "RPBE single point, with a search for lower electronic states, in the DFT code (108 atoms): 339 s on 8 vCPUs (AMD EPYC)."]}